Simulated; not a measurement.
{"formula": "BaCaSn2O6", "space_group": "Pmc2_1", "property": "effective masses", "method": {"name": "r²SCAN without spin–orbit coupling or phonons, as the bare bands' conductivity masses, averaged over each edge's carriers at 300 K", "program": "The DFT code and BoltzTraP2 26.3.1", "known_error": "In our tests against HSE06 with spin–orbit coupling, r²SCAN's mean masses were 8% off for the electrons of 12 semiconductors and 13% off for the holes of nine, which were mostly too light."}, "notes": ["A carrier's mass is the harmonic mean over directions.", "The distance to the next band is the least at one k-point, among the states within 0.1 eV of the edge.", "Coordinates of k are in the reciprocal axes of the conventional cell.", "The remaining notes are on the crystal's structure and ground state.", "The gap of an oxide of Zn, Cd, In or tetravalent Sn in r²SCAN is often half the real one."], "values": {"electron_mass_mₑ": 0.37, "electron_masses_by_direction_mₑ": {"along c": 0.34, "along a": 0.37, "along b": 0.41}, "electron_density_of_states_mass_mₑ": 0.37, "effective_density_of_conduction_states_at_300_K_per_cm3": 5.6e+18, "conduction_bottom_at": "Γ", "distance_to_the_next_conduction_band_eV": 2.72, "hole_mass_mₑ": 2.7, "hole_masses_by_direction_mₑ": {"along b": 2.5, "along c": 2.7, "along a": 3.0}, "hole_density_of_states_mass_mₑ": 4.7, "effective_density_of_valence_states_at_300_K_per_cm3": 2.6e+20, "valence_top_at": "zone-boundary point k = (0, 0.5, 0.5)", "distance_to_the_next_valence_band_eV": 0.0}, "structure": {"cell": {"a": 8.132, "b": 5.713, "c": 5.755}, "sites": [["Ba", "2a", 0, 0.2432, 0], ["Ca", "2b", 0.5, 0.2493, 0.0622], ["Sn", "4c", 0.2585, 0.2491, 0.5194], ["O", "2a", 0, 0.2939, 0.5185], ["O", "2b", 0.5, 0.1643, 0.4864], ["O", "4c", 0.2314, 0.0352, 0.2329], ["O", "4c", 0.2998, 0.4661, 0.8014]], "relaxed_in": "r²SCAN", "starting_structure": "a calculated one from the Open Quantum Materials Database"}, "ground_state": {"method": "r²SCAN", "program": "dft", "energy_above_hull_meV_per_atom": 47, "magnetic_order": "none"}, "notes_on_the_results": {"notes": ["Two bands meet at the valence top, to within 5 meV."]}, "run_times": {"this_property": ["r²SCAN single point with band energies, 6 runs (20 atoms, 36 k-points): from 15 s (bands at 45 k-points) to 42 s (bands at 254 k-points) on 16 vCPUs (AMD EPYC), summing to 3.0 min.", "r²SCAN single point with band energies (20 atoms, 36 k-points, bands at 1 k-point): 12 s on 4 vCPUs (AMD EPYC).", "BoltzTraP2, band interpolation and Boltzmann transport (20 atoms, 7 bands, 626 irreducible k-points): 21 s on 4 vCPUs (AMD EPYC).", "Together these used 50 vCPU-minutes."]}}